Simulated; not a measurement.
{"formula": "SrIrPtAl5", "space_group": "Imm2", "property": "electric field gradients and quadrupole couplings", "method": {"name": "r²SCAN", "program": "dft", "known_error": "These runs use's own PAW data, which differ from the ground state's."}, "notes": ["The gradients are for atoms at rest. Vzz is the tensor's principal value of largest size. A coupling is the size of eQVzz/h, for the isotope's tabulated quadrupole moment Q (Stone, IAEA, INDC(NDS)-0833, 2021). A site's number counts its element's sites in the structure's order.", "Spin–orbit coupling is left out, which can move the gradients at and beside Ir and Pt. In our tests it moved some heavy elements' by next to nothing, and Bi's in Bi₂Se₃ by over half."], "caution": "Some of these results are doubtful; see the notes after them.", "values": {"sites": {"Sr": {"Vzz_1e21_V_per_m2": 7.87, "asymmetry": 0.24, "isotope": "87Sr", "quadrupole_coupling_size_MHz": 58.0, "highest_NQR_line_MHz": 9.62}, "Ir": {"Vzz_1e21_V_per_m2": -4.58, "asymmetry": 0.54, "Vzz_axis": "along b", "isotope": "191Ir", "quadrupole_coupling_size_MHz": 90.4, "highest_NQR_line_MHz": 47.4}, "Pt": {"Vzz_1e21_V_per_m2": null}, "Al1": {"Vzz_1e21_V_per_m2": -6.66, "asymmetry": 0.02, "isotope": "27Al", "quadrupole_coupling_size_MHz": 23.6, "highest_NQR_line_MHz": 7.08}, "Al2": {"Vzz_1e21_V_per_m2": 2.74, "asymmetry": 0.19, "isotope": "27Al", "quadrupole_coupling_size_MHz": 9.7, "highest_NQR_line_MHz": 2.89}, "Al3": {"Vzz_1e21_V_per_m2": -2.21, "asymmetry": 0.96, "isotope": "27Al", "quadrupole_coupling_size_MHz": 7.82, "highest_NQR_line_MHz": 2.08}}}, "structure": {"cell": {"a": 4.109, "b": 7.325, "c": 10.104}, "sites": [["Sr", "2a", 0, 0, 0], ["Ir", "2b", 0, 0.5, 0.2317], ["Pt", "2b", 0, 0.5, 0.7628], ["Al", "2b", 0, 0.5, 0.9986], ["Al", "4d", 0, 0.1864, 0.6613], ["Al", "4d", 0, 0.1923, 0.3381]], "relaxed_in": "r²SCAN", "starting_structure": "a calculated one from the Open Quantum Materials Database"}, "ground_state": {"method": "r²SCAN", "program": "dft", "energy_above_hull_meV_per_atom": 32, "magnetic_order": "none"}, "notes_on_the_results": {"notes": ["In 10²¹ V/m², Vzz comes out as +0.85 (asymmetry 0.90) at Pt. That isn't given as a value, since it changes much with the k-points.", "At Ir, a coarser mesh of k-points changes the gradient by 9%.", "By Löwdin's projections in the DFT code, Ir's d orbitals hold 8.26 electrons, and dxy + dx²−y² − (dxz + dyz)/2 − dz² is +0.04, with z along the axis of Vzz. These counts move charge from anions to cations, so they compare only between sites with like neighbours, and to about 0.03 electron. A positive imbalance makes Vzz more positive, but uneven p orbitals, which aren't counted, often outweigh it.", "The gradient at Ir is less sure than the known error says.", "At Sr, Al1, Al2 and Al3, a coarser mesh of k-points may change the gradient by up to a quarter, or by 0.04 × 10²¹ V/m² where it is small.", "Where the asymmetry is near 1, Vzz's sign and axis say little."]}, "run_times": {"this_property": ["r²SCAN single point with electric field gradients (8 atoms, 2,560 k-points): 94 s on 4 vCPUs (Intel Xeon).", "r²SCAN single point with electric field gradients on a coarser k-mesh as a check (8 atoms, 1,536 k-points): 60 s on 4 vCPUs (Intel Xeon).", "r²SCAN single point (8 atoms, 576 k-points): 24 s on 4 vCPUs (AMD EPYC).", "Together these used 12 vCPU-minutes."]}}